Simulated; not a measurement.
{"formula": "AgIr2O6", "space_group": "P-31m", "property": "magnetocrystalline anisotropy and orbital moments", "method": {"name": "r²SCAN with spin–orbit coupling, by second variation with a local stand-in for r²SCAN's exchange–correlation kernel in the spins' response", "program": "dft", "known_error": "On 20 ferromagnetic metals in our tests, given their measured structures and orders, it had the measured easy direction for 15 and the anisotropy constant within a factor of two for 10, but another order can reverse its sign."}, "notes": ["These values belong to the calculated collinear order, which may well not be the real one, and another order would have others.", "The finest k-mesh has 1,280 points, with 125 empty bands and a smearing of 0.1 eV.", "The remaining notes are on the crystal's structure and ground state.", "Without a U, r²SCAN can turn an insulating oxide or halide with moments into a metal.", "The magnetic orders were compared without spin–orbit coupling, which is strong on Ir, and can change which is lowest.", "r²SCAN can give a metal moments that are too large, or that the real one lacks, and can choose the wrong order."], "caution": "The crystal's structure or ground state is in some doubt; see the notes after the results.", "values": {"anisotropy_constant_MJ_per_m3": null}, "structure": {"cell": {"a": 5.226, "c": 4.605}, "sites": [["Ag", "1a", 0, 0, 0], ["Ir", "2d", "1/3", "2/3", 0.5], ["O", "6k", 0.3734, 0, 0.2745]], "relaxed_in": "r²SCAN", "starting_structure": "a calculated one from the Alexandria database"}, "ground_state": {"method": "r²SCAN", "program": "dft", "energy_above_hull_meV_per_atom": 54, "magnetic_order": "antiferromagnetic"}, "notes_on_the_results": {"notes": ["None of the figures below is given as a value, since it is an oxide or a halide that comes out as a metal, which is often false and then spoils the anisotropy.", "Spin–orbit coupling is added to the collinear state by second variation. In r²SCAN the spin moments within atomic spheres are Ir ±0.53; O ±0.22 and 0.00 μB.", "The easiest direction comes out as [0.93 0 1]. Spins along [120] cost 9.03 meV per magnetic atom more, and along [−0.84 0 1], the hardest, 11.37. The barrier between the first two is K = 26.57 MJ/m³, to within about 0.71 from the k-points and their smearing. The order has less symmetry than the crystal, and this is for the domain whose spins are reversed by the shortest step along [110] and kept by that along a.", "Orbital moments within atomic spheres, in second variation, with the spins along [0.93 0 1] and then along [120], and positive where parallel to the atom's spin: Ir 0.016 and 0.077; O 0.008 and 0.010 μB.", "In the calculated order, spins are opposed in 1/3 of the Ir–Ir pairs at 3.02 Å. The real crystal's pattern can be another.", "The remaining notes are on the crystal's structure and ground state.", "In its magnetic order, a distortion strains the crystal by up to 1.2% and shifts atoms by up to 0.01 Å, which is averaged out in the structure that is given.", "Spin–orbit coupling takes the ground state's largest spin moment from 0.53 to 0.37 μB."]}, "run_times": {"this_property": ["r²SCAN single point with force-theorem magnetic anisotropy, 2 runs (18 atoms, 160 k-points, spin-polarised): 47 s and 3.4 min (1,280-point k-mesh for the non-self-consistent bands) on 16 vCPUs (AMD EPYC).", "pymatgen, Ewald sums of magnetic dipoles: 1 s on 4 vCPUs (AMD EPYC).", "Together these used 67 vCPU-minutes."]}}